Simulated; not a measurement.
{"material": "amorphous SiO₂/largely crystalline HfO₂ with an oxide layer of 75% La and 25% Sm", "family": "dipole layers between amorphous silica and largely crystalline hafnia", "design": {"dopant": "La", "codopant": "Sm", "share": 25}, "added_cations_1e14_per_cm2": {"La": 5.44, "Sm": 1.81}, "method": "Learned potentials made this structure. NEP89 quenched the two films, and PET-MAD relaxed them, and then, with every mass set to 25 u, melted the middle of the stack at 5000 K, held it at 3200 K for 4.5 ps, cooled it to 1400 K in 9 ps and then to 100 K, and relaxed it. r²SCAN in our DFT code at 500 eV (PAW, Γ point, dipole correction) then relaxed it for up to 12 steps, towards 0.12 eV/Å. Atoms tagged 0 stayed where the potentials put them, and those tagged 2 moved as one body. The undoped stacks' and crystalline oxides' values were calculated beforehand in our DFT code, with the same PAW files. A threshold shift is the vacuum step of a blank, which is the same stack with a layer of HfO₂, less this stack's. The learned potential is poor for open 4f shells, so it melted Y in place of Sm, and only the DFT relaxation tells the two apart. There Sm is trivalent, with its 4f electrons held in the core, so their levels are left out of the gap.", "check_against_measurements": "This method missed its check: for six elements, differences between mean shifts were 0.32 V off, where 0.25 was allowed and predicting no change gives 0.44. That supports a large change's direction, and not its size. The other quantities are unchecked. No measured shift was compared for Sm.", "limits": "There is no silicon channel, gate metal or fixed charge, and the layer was put at the interface by hand. The potentials have no explicit long-range electrostatics. PET-MAD's energies favour large dipoles more than r²SCAN's do, so it probably exaggerates differences between layers. The slab's free faces can set its gap. The melt's height is fixed by an assumed volume for each oxide, which the added thickness mostly repeats.", "note": "This is one small glass. Its step scatters from glass to glass by 0.6 to 1.2 V, depending on the layer, so only the mean of many is a prediction. A state's shares are as our DFT code divides it among the atoms, and another division would give other shares.", "caution": "Some of these results are doubtful; see the notes after them.", "zero_of_the_shifts": "The blank only adds HfO₂ to HfO₂, which should shift nothing, yet its vacuum step lies 0.26 ± 0.05 V from that of the stack with no layer, for an unknown cause. So the zero of these shifts is unsure by about that much, and those from the blank were mostly more negative than the measured ones.", "threshold_shift_of_all_cells_V": {"mean": -0.629, "standard_error": 0.072, "cells": 127, "mean_from_the_stack_with_no_layer": -0.373}, "r2SCAN": {"vacuum_step_hafnia_less_silica_eV": -1.407, "slab_gap_eV": 4.126, "highest_filled_state_shares": {"O": 0.94, "Si": 0.0, "Hf": 0.04, "La": 0.02, "Sm": 0.01}, "lowest_empty_state_shares": {"O": 0.5, "Si": 0.01, "Hf": 0.09, "La": 0.15, "Sm": 0.25}, "threshold_shift_V": -0.488, "largest_force_left_eV_per_angstrom": 0.118, "dopants": {"La": {"effective_coordination_number": 5.84, "oxygen_bond_angstrom": 2.462, "share_of_its_oxygens_on_Si": 0.4, "share_of_its_oxygens_on_Hf": 0.57}, "Sm": {"effective_coordination_number": 4.78, "oxygen_bond_angstrom": 2.302, "share_of_its_oxygens_on_Si": 0.18, "share_of_its_oxygens_on_Hf": 0.73}}, "Si_O_Si_bridges": 45, "oxygens_on_one_Si": 7, "O_O_bonds": 0}, "structure_from_the_learned_potentials": {"cell_angstrom": [10.5, 10.5, 30.0], "elements": "O O O O Si Si O Si Si Si Si O O Si O O O O Si O O O Si O O O Si Si O Si Si Si Si O O O O Si O O O Si O Si O O O O Si O O O O O O Si Si O Si O O O O O Si O O O O Si O O Hf O O O O O O O O O O O O O O Hf O Hf O Hf O O Hf O O O O O Hf Hf O Hf O O O O O Hf O Hf Hf Hf O Hf O Hf O Hf O O O O O O Hf Hf Hf O Hf O O O Hf Hf Hf O O O O Hf Hf O La O O O O O La La O La O O O O La Sm La O O Sm", "tags": "11100110101111110100100100100100010101110111101110000011010011101010010111211112112221122211221212112121222222211222121212121112221211212112111211111111111111111111", "positions_angstrom": [[3.752, 3.447, 13.136], [10.02, 6.1, 13.46], [2.862, 2.414, 16.515], [1.158, 9.436, 7.545], [10.282, 9.322, 8.351], [6.338, 6.002, 12.985], [7.02, 4.534, 12.932], [3.871, 9.848, 6.859], [2.217, 3.472, 12.744], [7.702, 5.45, 6.81], [3.714, 0.274, 9.729], [3.564, 7.106, 10.595], [1.046, 6.63, 10.624], [9.061, 7.429, 13.459], [2.37, 0.769, 10.509], [6.823, 2.073, 12.36], [6.388, 6.367, 6.611], [0.259, 0.142, 12.264], [8.786, 3.986, 9.204], [4.925, 8.612, 6.689], [10.252, 4.507, 9.63], [4.45, 1.598, 9.181], [5.206, 7.167, 7.372], [8.248, 10.419, 11.749], [5.641, 7.363, 8.937], [8.546, 9.056, 5.771], [2.224, 7.45, 11.425], [4.771, 2.083, 7.667], [7.656, 3.997, 6.076], [1.17, 5.074, 10.143], [1.164, 9.407, 5.933], [3.706, 4.853, 8.267], [9.131, 0.048, 6.174], [4.767, 4.99, 9.498], [3.899, 6.18, 7.332], [7.931, 3.629, 10.52], [9.299, 10.493, 7.804], [7.802, 3.38, 12.116], [5.849, 10.411, 13.162], [5.889, 6.337, 11.47], [9.624, 7.906, 7.891], [9.691, 9.686, 11.478], [2.177, 6.718, 12.925], [7.295, 0.614, 12.867], [4.694, 10.005, 10.781], [0.422, 7.996, 5.525], [1.651, 1.942, 12.861], [1.995, 9.02, 11.625], [4.993, 6.474, 10.159], [3.931, 3.467, 7.436], [6.352, 2.299, 7.535], [4.395, 0.877, 6.624], [0.125, 0.099, 5.468], [2.744, 9.601, 5.674], [1.321, 6.714, 15.311], [1.907, 0.264, 12.002], [9.46, 7.758, 6.255], [9.582, 8.249, 12.172], [7.792, 2.586, 6.882], [8.871, 6.288, 6.035], [5.354, 6.018, 14.27], [9.207, 3.078, 12.784], [7.517, 7.066, 13.318], [8.246, 1.367, 5.892], [4.57, 9.74, 12.37], [8.867, 2.793, 8.093], [1.726, 4.19, 11.391], [2.251, 5.004, 8.966], [7.91, 5.144, 8.416], [1.069, 5.981, 13.869], [3.472, 9.816, 8.447], [10.197, 9.502, 9.957], [1.883, 0.483, 16.731], [2.873, 7.531, 19.002], [1.567, 9.485, 24.53], [9.208, 8.216, 14.848], [7.89, 4.455, 18.639], [2.958, 0.832, 18.663], [7.974, 5.857, 20.844], [6.809, 5.987, 24.532], [2.783, 5.9, 20.926], [5.629, 7.224, 18.631], [1.881, 7.735, 22.713], [9.624, 9.49, 24.48], [9.621, 5.994, 24.487], [2.052, 2.47, 20.897], [5.434, 2.197, 19.844], [5.662, 0.737, 24.101], [4.412, 4.244, 22.52], [8.254, 5.99, 23.01], [8.294, 7.766, 19.168], [6.624, 7.66, 20.367], [4.411, 0.737, 22.515], [7.137, 4.239, 22.717], [9.279, 5.94, 19.179], [7.136, 0.738, 22.716], [5.506, 5.886, 20.682], [4.367, 5.997, 24.478], [10.198, 6.589, 17.482], [5.567, 0.791, 17.231], [5.666, 4.239, 24.104], [6.633, 0.754, 20.517], [7.136, 7.739, 22.719], [6.618, 4.188, 20.283], [1.885, 0.737, 22.713], [9.664, 0.739, 22.526], [9.623, 2.488, 24.481], [6.81, 9.489, 24.532], [1.882, 4.241, 22.707], [2.999, 9.486, 22.996], [4.368, 9.49, 24.47], [1.691, 0.606, 20.228], [1.689, 7.78, 20.534], [0.419, 0.737, 24.107], [9.663, 4.241, 22.527], [5.661, 7.738, 24.105], [5.744, 8.485, 16.164], [0.42, 4.238, 24.108], [2.634, 4.345, 18.885], [0.417, 7.736, 24.111], [0.094, 0.926, 18.985], [1.566, 5.984, 24.531], [5.654, 9.507, 20.052], [1.566, 2.491, 24.524], [3.863, 5.961, 16.923], [0.331, 6.244, 20.414], [1.43, 4.363, 20.498], [3.002, 5.988, 22.999], [8.252, 9.489, 23.009], [4.369, 2.489, 24.469], [4.575, 2.403, 17.909], [6.81, 2.488, 24.528], [2.803, 9.519, 20.898], [7.834, 2.546, 20.861], [8.254, 2.488, 23.007], [9.197, 9.697, 19.269], [3.001, 2.49, 22.994], [5.44, 3.261, 16.234], [0.382, 9.274, 20.258], [9.664, 7.736, 22.526], [1.561, 9.115, 17.45], [4.061, 5.895, 19.156], [0.065, 8.31, 16.38], [4.411, 7.737, 22.517], [4.47, 1.908, 14.607], [8.004, 9.567, 20.932], [0.494, 10.405, 15.445], [4.467, 8.273, 12.912], [0.002, 4.111, 19.088], [7.931, 0.648, 14.374], [6.042, 5.479, 16.546], [4.331, 9.225, 18.12], [7.846, 0.71, 18.862], [10.163, 1.828, 14.335], [9.083, 9.382, 17.262], [5.308, 4.31, 18.621], [1.425, 4.363, 14.003], [3.317, 0.176, 12.925], [3.798, 7.747, 14.97], [9.183, 2.53, 18.4], [1.47, 4.547, 16.872], [10.291, 2.832, 16.525], [3.406, 10.256, 15.792], [7.217, 9.965, 16.199]]}, "structure_after_r2SCAN": {"cell_angstrom": [10.5, 10.5, 30.0], "elements": "O O O O Si Si O Si Si Si Si O O Si O O O O Si O O O Si O O O Si Si O Si Si Si Si O O O O Si O O O Si O Si O O O O Si O O O O O O Si Si O Si O O O O O Si O O O O Si O O Hf O O O O O O O O O O O O O O Hf O Hf O Hf O O Hf O O O O O Hf Hf O Hf O O O O O Hf O Hf Hf Hf O Hf O Hf O Hf O O O O O O Hf Hf Hf O Hf O O O Hf Hf Hf O O O O Hf Hf O La O O O O O La La O La O O O O La Sm La O O Sm", "tags": "11100110101111110100100100100100010101110111101110000011010011101010010111211112112221122211221212112121222222211222121212121112221211212112111211111111111111111111", "positions_angstrom": [[3.916, 3.308, 12.965], [10.233, 5.974, 13.416], [3.33, 2.173, 16.432], [1.158, 9.436, 7.545], [10.282, 9.322, 8.351], [6.512, 5.912, 12.915], [7.214, 4.455, 12.917], [3.871, 9.848, 6.859], [2.364, 3.336, 12.649], [7.702, 5.45, 6.81], [3.772, 0.246, 9.722], [3.646, 7.038, 10.574], [1.093, 6.563, 10.655], [9.263, 7.297, 13.438], [2.422, 0.683, 10.504], [6.963, 1.982, 12.411], [6.388, 6.367, 6.611], [0.366, 0.034, 12.275], [8.786, 3.986, 9.204], [4.925, 8.612, 6.689], [10.254, 4.498, 9.636], [4.45, 1.598, 9.181], [5.206, 7.167, 7.372], [8.352, 10.327, 11.637], [5.641, 7.363, 8.937], [8.546, 9.056, 5.771], [2.313, 7.363, 11.402], [4.771, 2.083, 7.667], [7.656, 3.997, 6.076], [1.186, 5.016, 10.15], [1.164, 9.407, 5.933], [3.706, 4.853, 8.267], [9.131, 0.048, 6.174], [4.808, 4.953, 9.467], [3.899, 6.18, 7.332], [7.975, 3.554, 10.522], [9.299, 10.493, 7.804], [7.962, 3.272, 12.115], [6.007, 10.306, 13.088], [6.052, 6.253, 11.404], [9.624, 7.906, 7.891], [9.804, 9.597, 11.464], [2.364, 6.578, 12.86], [7.461, 0.49, 12.809], [4.794, 9.965, 10.727], [0.422, 7.996, 5.525], [1.789, 1.815, 12.806], [2.081, 8.922, 11.641], [5.072, 6.419, 10.145], [3.931, 3.467, 7.436], [6.352, 2.299, 7.535], [4.395, 0.877, 6.624], [0.125, 0.099, 5.468], [2.744, 9.601, 5.674], [1.633, 6.499, 15.232], [2.019, 0.159, 11.997], [9.46, 7.758, 6.255], [9.702, 8.163, 12.159], [7.792, 2.586, 6.882], [8.871, 6.288, 6.035], [5.504, 5.894, 14.172], [9.368, 2.924, 12.746], [7.707, 6.949, 13.316], [8.246, 1.367, 5.892], [4.703, 9.652, 12.311], [8.867, 2.793, 8.093], [1.776, 4.069, 11.337], [2.251, 5.004, 8.966], [7.91, 5.144, 8.416], [1.29, 5.812, 13.799], [3.472, 9.816, 8.447], [10.294, 9.456, 9.948], [2.38, 0.236, 16.577], [3.365, 7.184, 18.904], [2.249, 9.131, 24.413], [9.477, 8.044, 14.847], [8.421, 4.188, 18.543], [3.442, 0.519, 18.542], [8.568, 5.52, 20.769], [7.491, 5.633, 24.415], [3.376, 5.549, 20.83], [6.127, 6.91, 18.559], [2.563, 7.381, 22.596], [10.307, 9.136, 24.363], [10.303, 5.64, 24.37], [2.609, 2.116, 20.806], [6.015, 1.905, 19.753], [6.344, 0.383, 23.984], [5.094, 3.89, 22.403], [8.936, 5.636, 22.893], [8.816, 7.433, 19.101], [7.17, 7.308, 20.286], [5.094, 0.383, 22.398], [7.819, 3.885, 22.6], [9.837, 5.621, 19.101], [7.818, 0.384, 22.599], [6.08, 5.532, 20.586], [5.05, 5.643, 24.361], [10.733, 6.356, 17.44], [6.032, 0.497, 17.21], [6.348, 3.885, 23.987], [7.183, 0.427, 20.439], [7.818, 7.385, 22.602], [7.172, 3.849, 20.162], [2.567, 0.383, 22.596], [10.346, 0.385, 22.409], [10.305, 2.134, 24.364], [7.492, 9.135, 24.415], [2.564, 3.887, 22.59], [3.682, 9.132, 22.879], [5.05, 9.136, 24.352], [2.233, 0.261, 20.136], [2.235, 7.427, 20.467], [1.101, 0.383, 23.99], [10.345, 3.887, 22.41], [6.343, 7.384, 23.988], [6.07, 8.137, 16.121], [1.102, 3.884, 23.991], [3.195, 3.976, 18.805], [1.099, 7.382, 23.994], [0.632, 0.569, 18.907], [2.248, 5.63, 24.414], [6.222, 9.162, 20.016], [2.248, 2.137, 24.407], [4.247, 5.619, 16.857], [0.911, 5.892, 20.33], [1.996, 4.008, 20.403], [3.684, 5.635, 22.882], [8.934, 9.135, 22.892], [5.051, 2.136, 24.352], [5.077, 2.134, 17.79], [7.492, 2.134, 24.411], [3.392, 9.178, 20.77], [8.435, 2.202, 20.739], [8.936, 2.134, 22.89], [9.736, 9.362, 19.2], [3.683, 2.136, 22.877], [5.895, 2.993, 16.097], [0.965, 8.911, 20.114], [10.346, 7.382, 22.409], [2.171, 8.776, 17.163], [4.59, 5.557, 19.073], [0.525, 8.053, 16.282], [5.093, 7.383, 22.4], [4.807, 1.814, 14.422], [8.589, 9.244, 20.857], [0.892, 10.213, 15.377], [4.634, 8.179, 12.836], [0.556, 3.797, 19.006], [8.176, 0.444, 14.269], [6.393, 5.298, 16.384], [4.8, 8.94, 18.139], [8.332, 0.316, 18.771], [10.384, 1.643, 14.298], [9.591, 9.071, 17.228], [5.849, 4.005, 18.5], [1.63, 4.204, 13.931], [3.457, 0.076, 12.875], [4.042, 7.65, 14.928], [9.655, 2.196, 18.308], [1.971, 4.3, 16.797], [10.784, 2.602, 16.404], [3.884, 10.098, 15.562], [7.648, 9.624, 16.126]]}, "notes_on_the_results": {"known_limit": "Where our DFT code holds a lanthanide's 4f shell in the core, it uses pslibrary's PAW files with an added f projector. That projector was set by agreement with VASP, so a repeat in VASP isn't wholly independent. "}, "run_times": ["melt and quench of 2 cells with the learned potential PET-MAD, 64 runs (164 atoms): 2,258 to 6,462 s each on 4 vCPUs (AMD EPYC, Intel Xeon).", "r²SCAN relaxation in our DFT code, 128 runs (164 atoms): 135 to 974 s each on 16 vCPUs (AMD EPYC, Intel Xeon).", "HSE06 single point in our DFT code, 4 runs (164 atoms): 419 to 680 s each on 16 vCPUs (AMD EPYC, Intel Xeon)."]}